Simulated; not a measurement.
{"formula": "Tl3Cu2SnBr9", "space_group": "P-3m1", "property": "electric field gradients and quadrupole couplings", "method": {"name": "r²SCAN+rVV10", "program": "dft", "known_error": "In our tests on 74 crystals, none a known magnet or with a U, 83 quadrupole couplings lay typically 10% from the measured ones, but small ones can be far off, and in four salts with nearly degenerate d orbitals Fe's Mössbauer splittings were mostly 1.6 to 3 times too large."}, "notes": ["The gradients are for atoms at rest. Vzz is the tensor's principal value of largest size. A coupling is the size of eQVzz/h, for the isotope's tabulated quadrupole moment Q (Stone, IAEA, INDC(NDS)-0833, 2021). A site's number counts its element's sites in the structure's order.", "Spin–orbit coupling is left out, which can move the gradients at and beside Tl and Sn. In our tests it moved some heavy elements' by next to nothing, and Bi's in Bi₂Se₃ by over half.", "We haven't compared a gradient at Tl1 and Tl2 with measurement, so the known error doesn't cover it.", "The gradients are those of the magnetic state, whose order, uneven filling of the orbitals or slight distortion can give a site a gradient or an asymmetry that the structure's symmetry forbids. Where it makes a site's atoms differ, the largest is given. An NQR line leaves out the hyperfine field of that order, which would split it.", "The remaining notes are on the crystal's structure and ground state.", "r²SCAN binds monovalent Cu in halides too weakly against divalent Cu and the metal, by 0.3 to 0.5 eV for each Cu atom in our tests against measurement. So it makes the real CuCl, CuBr and CuI unstable, and halides with less Cu too stable.", "Without a U, r²SCAN+rVV10 can turn an insulating oxide or halide with moments into a metal.", "r²SCAN+rVV10 can give a metal moments that are too large, or that the real one lacks, and can choose the wrong order."], "caution": "The crystal's structure or ground state is in some doubt; see the notes after the results.", "values": {"sites": {"Tl1": {"Vzz_1e21_V_per_m2": 1.03, "asymmetry": 0.0}, "Tl2": {"Vzz_1e21_V_per_m2": -2.44, "asymmetry": 0.0}, "Cu": {"Vzz_1e21_V_per_m2": 0.35, "asymmetry": 0.0, "Vzz_axis": "along c", "isotope": "63Cu", "quadrupole_coupling_size_MHz": 1.86, "highest_NQR_line_MHz": 0.928}, "Sn": {"Vzz_1e21_V_per_m2": -0.2, "asymmetry": 0.0}, "Br1": {"Vzz_1e21_V_per_m2": 23.5, "asymmetry": 0.27, "isotope": "79Br", "quadrupole_coupling_size_MHz": 175, "highest_NQR_line_MHz": 88.7}, "Br2": {"Vzz_1e21_V_per_m2": 37.1, "asymmetry": 0.05, "isotope": "79Br", "quadrupole_coupling_size_MHz": 277, "highest_NQR_line_MHz": 139}}}, "structure": {"cell": {"a": 7.36, "c": 9.086}, "sites": [["Tl", "1a", 0, 0, 0], ["Tl", "2d", "1/3", "2/3", 0.292], ["Cu", "2d", "1/3", "2/3", 0.848], ["Sn", "1b", 0, 0, 0.5], ["Br", "3e", 0.5, 0, 0], ["Br", "6i", 0.1714, 0.8286, 0.6736]], "relaxed_in": "r²SCAN+rVV10", "starting_structure": "a calculated one from the Alexandria database"}, "ground_state": {"method": "r²SCAN+rVV10", "program": "dft", "energy_above_hull_meV_per_atom": 43, "magnetic_order": "ferromagnetic", "kind_of_order_is_decided_in_this_method": false}, "notes_on_the_results": {"notes": ["By Löwdin's projections, Cu's d orbitals hold 9.71 electrons, and dxy + dx²−y² − (dxz + dyz)/2 − dz² is 0.00, with z along the axis of Vzz. These counts move charge from anions to cations, so they compare only between sites with like neighbours, and to about 0.03 electron. A positive imbalance makes Vzz more positive, but uneven p orbitals, which aren't counted, often outweigh it.", "At Tl1, Tl2, Sn, Br1 and Br2, a coarser mesh of k-points may change the gradient by up to a quarter, or by 0.04 × 10²¹ V/m² where it is small.", "The remaining notes are on the crystal's structure and ground state.", "The magnetic order is undecided, since the lowest states are too close to rank with confidence.", "The ground state's Fermi level lies about 1.3 eV below a gap of about 0.8 eV, with 2 holes between them for every 15 atoms.", "Spin–orbit coupling takes the ground state's density of states at the Fermi level from 0.22 to 0.28 per eV per atom.", "The moments vanish in a run with spin–orbit coupling, so the magnetic order that is given may exist only without it."]}, "run_times": {"this_property": ["r²SCAN+rVV10 single point with electric field gradients, 2 runs (15 atoms, spin-polarised): 21 s (525 k-points) and 41 s (288 k-points) on 16 vCPUs.", "r²SCAN+rVV10 single point (15 atoms, 288 k-points, spin-polarised): 72 s on 16 vCPUs (Intel Xeon).", "Together these used 36 vCPU-minutes."]}}